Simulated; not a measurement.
{"material": "amorphous SiO₂/largely crystalline HfO₂ with an oxide layer of 50% Dy and 50% Zr, at 10.9×10¹⁴ cations/cm²", "family": "thinner and thicker dipole layers between amorphous silica and largely crystalline hafnia", "design": {"dopant": "Dy", "codopant": "Zr", "share": 50, "cations": 12}, "added_cations_1e14_per_cm2": {"Dy": 5.44, "Zr": 5.44}, "method": "Learned potentials made this structure. NEP89 quenched the two films, and PET-MAD relaxed them, and then, with every mass set to 25 u, melted the middle of the stack at 5000 K, held it at 3200 K for 4.5 ps, cooled it to 1400 K in 9 ps and then to 100 K, and relaxed it. r²SCAN in our DFT code at 500 eV (PAW, Γ point, dipole correction) then relaxed it for up to 12 steps, towards 0.12 eV/Å. Atoms tagged 0 stayed where the potentials put them, and those tagged 2 moved as one body. The undoped stacks' and crystalline oxides' values were calculated beforehand in our DFT code, with the same PAW files. A threshold shift is the vacuum step of a blank, which is the same stack with a layer of HfO₂, less this stack's. The learned potential is poor for open 4f shells, so it melted Y in place of Dy, and only the DFT relaxation tells the two apart. There Dy is trivalent, with its 4f electrons held in the core, so their levels are left out of the gap. The blank's layer has as many cations as this one. What HSE06 adds to the blank is taken from a blank with eight. No cell was tested for whether bonds still join the silica to the hafnia.", "check_against_measurements": "At this dose the method failed its check. With La, Al and Y, mean shifts from the blank were 0.37 V off, where predicting no shift gives 0.29, though the three came out in the measured order. From the stack with no layer, which wasn't the check's zero, they were 0.20 V off. The measured values were interpolated or scaled from other doses, and the other elements and quantities are unchecked at this one. Measured with Dy alone, in other stacks: about −0.25 V from a 1 nm cap, of which an unknown share reached the interface (Van Elshocht et al., Journal of Vacuum Science and Technology B 27, 209, 2009). No measured shift was compared for Zr.", "limits": "There is no silicon channel, gate metal or fixed charge, and the layer was put at the interface by hand. The potentials have no explicit long-range electrostatics. PET-MAD's energies favour large dipoles more than r²SCAN's do, so it probably exaggerates differences between layers. The slab's free faces can set its gap. The melt's height is fixed by an assumed volume for each oxide, which the added thickness mostly repeats.", "note": "This is one small glass. Its step scatters from glass to glass by 0.6 to 1.2 V, depending on the layer, so only the mean of many is a prediction. A state's shares are as our DFT code divides it among the atoms, and another division would give other shares.", "caution": "Some of these results are doubtful; see the notes after them.", "zero_of_the_shifts": "The blank only adds HfO₂ to HfO₂, which should shift nothing, yet its vacuum step lies 0.41 ± 0.05 V from that of the stack with no layer, for an unknown cause. So the zero of these shifts is unsure by about that much, and those from the blank were mostly more negative than the measured ones. This layer's mean shift is negative from the blank and positive from the stack with no layer, so the calculation doesn't show which way it moves a threshold.", "threshold_shift_of_all_cells_V": {"mean": -0.297, "standard_error": 0.068, "cells": 128, "mean_from_the_stack_with_no_layer": 0.113}, "r2SCAN": {"vacuum_step_hafnia_less_silica_eV": -2.274, "slab_gap_eV": 3.86, "highest_filled_state_shares": {"O": 0.95, "Si": 0.03, "Hf": 0.0, "Zr": 0.0, "Dy": 0.01}, "lowest_empty_state_shares": {"O": 0.39, "Si": 0.0, "Hf": 0.6, "Zr": 0.0, "Dy": 0.0}, "threshold_shift_V": 0.921, "largest_force_left_eV_per_angstrom": 0.371, "dopants": {"Dy": {"effective_coordination_number": 5.83, "oxygen_bond_angstrom": 2.276, "share_of_its_oxygens_on_Si": 0.22, "share_of_its_oxygens_on_Hf": 0.48}, "Zr": {"effective_coordination_number": 5.6, "oxygen_bond_angstrom": 2.084, "share_of_its_oxygens_on_Si": 0.12, "share_of_its_oxygens_on_Hf": 0.48}}, "Si_O_Si_bridges": 44, "oxygens_on_one_Si": 8, "O_O_bonds": 0}, "structure_from_the_learned_potentials": {"cell_angstrom": [10.5, 10.5, 31.0], "elements": "O O O O Si Si O Si Si Si Si O O Si O O O O Si O O O Si O O O Si Si O Si Si Si Si O O O O Si O O O Si O Si O O O O Si O O O O O O Si Si O Si O O O O O Si O O O O Si O O Hf O O O O O O O O O O O O O O Hf O Hf O Hf O O Hf O O O O O Hf Hf O Hf O O O O O Hf O Hf Hf Hf O Hf O Hf O Hf O O O O O O Hf Hf Hf O Hf O O O Hf Hf Hf O O O O Hf Hf O Zr O O O O Dy O Dy Zr O Zr O O Zr O O O O O O O O Zr Zr O O Dy Dy O Dy O Dy O", "tags": "111001101011111101001001001001000101011101111011100000110100111010100101112111121122211222112212121121212222222112221212121211122212112121121112111111111111111111111111111111111", "positions_angstrom": [[1.699, 6.792, 12.611], [0.519, 4.943, 14.036], [1.93, 1.97, 14.726], [1.158, 9.436, 7.509], [10.282, 9.322, 8.315], [7.772, 5.857, 12.367], [1.216, 2.72, 9.708], [3.871, 9.848, 6.823], [4.242, 4.522, 14.531], [7.702, 5.45, 6.774], [3.707, 0.246, 9.688], [4.178, 6.664, 11.176], [3.879, 5.911, 13.732], [0.491, 5.605, 12.551], [4.018, 3.188, 13.666], [9.481, 2.738, 12.976], [6.388, 6.367, 6.575], [10.405, 0.965, 11.207], [8.786, 3.986, 9.167], [4.925, 8.612, 6.653], [10.184, 4.772, 9.266], [4.45, 1.598, 9.144], [5.206, 7.167, 7.336], [8.288, 9.926, 11.464], [5.641, 7.363, 8.901], [8.546, 9.056, 5.735], [3.341, 6.937, 12.544], [4.771, 2.083, 7.631], [7.656, 3.997, 6.04], [1.107, 4.324, 9.827], [1.164, 9.407, 5.897], [3.706, 4.853, 8.231], [9.131, 0.048, 6.138], [4.884, 4.947, 9.393], [3.899, 6.18, 7.296], [7.399, 4.294, 12.698], [9.299, 10.493, 7.768], [8.145, 2.951, 12.154], [5.969, 9.81, 12.951], [5.703, 4.501, 15.214], [9.624, 7.906, 7.854], [9.918, 9.918, 11.326], [1.155, 4.713, 11.379], [7.41, 0.011, 12.697], [4.521, 10.033, 10.881], [0.422, 7.996, 5.489], [2.236, 0.445, 10.282], [6.822, 6.205, 11.032], [5.439, 6.302, 10.163], [3.931, 3.467, 7.399], [6.352, 2.299, 7.499], [4.395, 0.877, 6.588], [0.125, 0.099, 5.431], [2.744, 9.601, 5.638], [3.241, 4.601, 15.853], [1.33, 1.622, 10.879], [9.46, 7.758, 6.219], [0.023, 9.276, 12.678], [7.792, 2.586, 6.845], [8.871, 6.288, 5.998], [5.351, 5.985, 17.962], [3.674, 8.478, 12.942], [7.203, 1.617, 12.437], [8.246, 1.367, 5.856], [2.916, 1.974, 13.493], [8.867, 2.793, 8.056], [8.309, 3.314, 10.547], [2.251, 5.004, 8.93], [7.91, 5.144, 8.38], [4.423, 9.851, 12.495], [3.472, 9.816, 8.411], [10.368, 9.239, 9.921], [3.911, 4.479, 17.79], [0.428, 7.198, 20.055], [1.573, 9.654, 25.566], [5.786, 8.271, 16.2], [8.09, 1.339, 15.863], [6.294, 4.45, 19.976], [5.721, 6.382, 21.377], [6.815, 6.155, 25.569], [3.306, 9.707, 21.95], [5.572, 0.749, 16.487], [1.887, 7.903, 23.749], [9.63, 9.658, 25.516], [9.627, 6.163, 25.523], [8.556, 0.878, 19.955], [0.568, 2.564, 21.757], [5.668, 0.906, 25.137], [4.418, 4.413, 23.556], [8.26, 6.159, 24.047], [5.712, 8.225, 19.438], [4.52, 8.075, 21.412], [4.417, 0.906, 23.551], [7.143, 4.408, 23.753], [6.738, 6.373, 19.427], [7.142, 0.907, 23.753], [3.16, 6.227, 21.822], [4.373, 6.166, 25.514], [8.261, 7.922, 19.923], [3.083, 8.095, 19.893], [5.671, 4.407, 25.14], [2.048, 2.734, 20.236], [7.141, 7.908, 23.755], [4.82, 4.479, 21.468], [1.89, 0.906, 23.749], [9.67, 0.907, 23.563], [9.629, 2.657, 25.518], [6.816, 9.658, 25.569], [1.888, 4.41, 23.743], [3.005, 9.655, 24.033], [4.374, 9.658, 25.506], [9.967, 0.868, 21.437], [1.829, 9.848, 19.636], [0.425, 0.905, 25.144], [9.669, 4.41, 23.564], [5.667, 7.907, 25.141], [8.928, 6.096, 21.903], [0.426, 4.406, 25.144], [8.175, 4.27, 15.969], [0.423, 7.904, 25.147], [0.533, 9.621, 21.297], [1.572, 6.152, 25.567], [5.833, 9.698, 21.518], [1.572, 2.659, 25.56], [5.785, 2.614, 21.579], [3.252, 0.939, 20.022], [4.642, 0.881, 21.486], [3.008, 6.157, 24.036], [8.258, 9.657, 24.045], [4.375, 2.658, 25.505], [9.862, 4.257, 21.485], [6.816, 2.657, 25.564], [7.777, 2.647, 18.064], [3.286, 2.743, 21.872], [8.26, 2.657, 24.043], [9.663, 7.959, 21.421], [3.007, 2.659, 24.031], [8.498, 9.67, 21.848], [8.503, 2.667, 21.873], [9.67, 7.904, 23.563], [0.372, 9.487, 18.381], [2.147, 6.213, 19.973], [7.241, 9.727, 19.965], [4.417, 7.906, 23.553], [10.049, 9.12, 14.643], [5.841, 0.93, 19.558], [9.441, 6.014, 12.127], [8.032, 6.174, 17.903], [2.844, 2.714, 18.232], [4.25, 8.003, 17.756], [0.716, 7.909, 15.75], [1.428, 5.931, 15.716], [7.287, 2.664, 20.085], [10.407, 2.82, 17.077], [7.086, 9.853, 16.012], [3.718, 0.58, 13.256], [3.548, 4.511, 19.879], [4.314, 1.203, 18.056], [0.998, 4.542, 20.273], [8.123, 10.034, 14.092], [3.252, 9.966, 17.95], [2.087, 2.267, 12.132], [7.387, 6.739, 13.637], [2.701, 6.255, 17.974], [0.728, 1.209, 19.67], [8.878, 4.094, 19.771], [6.798, 2.758, 16.242], [9.232, 4.289, 17.707], [10.394, 0.206, 15.685], [8.554, 8.218, 15.898], [7.032, 6.368, 15.69], [9.748, 7.716, 17.74], [7.839, 9.826, 17.929], [9.654, 0.852, 17.762], [0.095, 5.711, 17.353], [10.346, 2.368, 14.858], [5.282, 3.064, 17.601]]}, "structure_after_r2SCAN": {"cell_angstrom": [10.5, 10.5, 31.0], "elements": "O O O O Si Si O Si Si Si Si O O Si O O O O Si O O O Si O O O Si Si O Si Si Si Si O O O O Si O O O Si O Si O O O O Si O O O O O O Si Si O Si O O O O O Si O O O O Si O O Hf O O O O O O O O O O O O O O Hf O Hf O Hf O O Hf O O O O O Hf Hf O Hf O O O O O Hf O Hf Hf Hf O Hf O Hf O Hf O O O O O O Hf Hf Hf O Hf O O O Hf Hf Hf O O O O Hf Hf O Zr O O O O Dy O Dy Zr O Zr O O Zr O O O O O O O O Zr Zr O O Dy Dy O Dy O Dy O", "tags": "111001101011111101001001001001000101011101111011100000110100111010100101112111121122211222112212121121212222222112221212121211122212112121121112111111111111111111111111111111111", "positions_angstrom": [[1.652, 7.06, 12.476], [0.588, 5.225, 13.98], [2.438, 2.146, 14.876], [1.158, 9.436, 7.509], [10.282, 9.322, 8.315], [7.774, 6.002, 12.342], [1.445, 2.772, 9.844], [3.871, 9.848, 6.823], [4.19, 4.885, 14.381], [7.702, 5.45, 6.774], [3.757, 0.242, 9.683], [4.142, 6.841, 11.108], [3.803, 6.309, 13.679], [0.493, 5.825, 12.466], [4.045, 3.605, 13.407], [9.56, 2.9, 12.862], [6.388, 6.367, 6.575], [10.419, 1.067, 11.065], [8.786, 3.986, 9.167], [4.925, 8.612, 6.653], [10.213, 4.692, 9.303], [4.45, 1.598, 9.144], [5.206, 7.167, 7.336], [8.3, 10.078, 11.32], [5.641, 7.363, 8.901], [8.546, 9.056, 5.735], [3.288, 7.238, 12.417], [4.771, 2.083, 7.631], [7.656, 3.997, 6.04], [1.155, 4.348, 9.872], [1.164, 9.407, 5.897], [3.706, 4.853, 8.231], [9.131, 0.048, 6.138], [4.846, 4.97, 9.434], [3.899, 6.18, 7.296], [7.454, 4.446, 12.772], [9.299, 10.493, 7.768], [8.166, 3.111, 12.148], [6.085, 9.906, 12.89], [5.589, 4.986, 15.175], [9.624, 7.906, 7.854], [9.928, 10.031, 11.229], [1.201, 4.847, 11.398], [7.454, 0.212, 12.544], [4.712, 10.042, 10.773], [0.422, 7.996, 5.489], [2.394, 0.48, 10.504], [6.775, 6.24, 11.033], [5.408, 6.342, 10.156], [3.931, 3.467, 7.399], [6.352, 2.299, 7.499], [4.395, 0.877, 6.588], [0.125, 0.099, 5.431], [2.744, 9.601, 5.638], [3.156, 4.896, 15.66], [1.407, 1.653, 10.983], [9.46, 7.758, 6.219], [0.054, 9.439, 12.584], [7.792, 2.586, 6.845], [8.871, 6.288, 5.998], [5.549, 6.684, 17.634], [3.625, 8.778, 12.836], [7.184, 1.8, 12.337], [8.246, 1.367, 5.856], [3.164, 2.195, 13.486], [8.867, 2.793, 8.056], [8.219, 3.43, 10.544], [2.251, 5.004, 8.93], [7.91, 5.144, 8.38], [4.561, 10.033, 12.383], [3.472, 9.816, 8.411], [10.418, 9.252, 9.908], [4.15, 5.112, 17.448], [0.582, 7.874, 19.746], [1.758, 10.379, 25.242], [5.84, 8.912, 15.921], [8.123, 1.875, 15.588], [6.529, 5.176, 19.723], [5.852, 7.1, 21.068], [7.0, 6.881, 25.244], [3.453, 10.415, 21.633], [5.628, 1.401, 16.211], [2.072, 8.628, 23.425], [9.815, 10.384, 25.192], [9.812, 6.888, 25.199], [8.682, 1.553, 19.666], [0.719, 3.267, 21.447], [5.853, 1.631, 24.813], [4.602, 5.138, 23.232], [8.444, 6.884, 23.723], [5.81, 8.933, 19.139], [4.647, 8.783, 21.083], [4.602, 1.631, 23.227], [7.328, 5.133, 23.429], [6.876, 7.098, 19.154], [7.327, 1.632, 23.428], [3.301, 6.937, 21.494], [4.558, 6.891, 25.19], [8.396, 8.619, 19.63], [3.194, 8.777, 19.567], [5.856, 5.132, 24.816], [2.19, 3.428, 19.929], [7.326, 8.633, 23.431], [4.992, 5.175, 21.141], [2.076, 1.631, 23.425], [9.855, 1.632, 23.238], [9.814, 3.382, 25.194], [7.001, 10.383, 25.245], [2.073, 5.135, 23.419], [3.19, 10.38, 23.709], [4.559, 10.384, 25.182], [10.112, 1.574, 21.112], [1.924, 10.543, 19.307], [0.61, 1.63, 24.82], [9.854, 5.135, 23.24], [5.852, 8.632, 24.817], [9.079, 6.798, 21.576], [0.61, 5.131, 24.82], [8.137, 4.932, 15.781], [0.608, 8.63, 24.823], [0.674, 10.323, 20.998], [1.757, 6.877, 25.243], [5.975, 10.384, 21.25], [1.757, 3.384, 25.236], [5.935, 3.304, 21.246], [3.372, 1.633, 19.722], [4.792, 1.574, 21.15], [3.193, 6.882, 23.711], [8.442, 10.383, 23.721], [4.56, 3.383, 25.181], [10.016, 4.955, 21.154], [7.001, 3.382, 25.24], [7.983, 3.205, 17.765], [3.45, 3.475, 21.548], [8.445, 3.382, 23.719], [9.815, 8.668, 21.101], [3.192, 3.384, 23.707], [8.654, 10.375, 21.55], [8.652, 3.375, 21.566], [9.855, 8.629, 23.239], [0.422, 10.161, 18.127], [2.32, 6.888, 19.621], [7.354, 10.429, 19.679], [4.602, 8.631, 23.229], [10.14, 9.623, 14.52], [5.957, 1.565, 19.276], [9.438, 6.152, 12.046], [8.22, 6.782, 17.703], [2.979, 3.419, 17.955], [4.327, 8.683, 17.447], [0.827, 8.454, 15.633], [1.572, 6.476, 15.509], [7.427, 3.337, 19.76], [10.506, 3.425, 16.666], [7.16, 10.458, 15.779], [4.043, 0.921, 13.037], [3.756, 5.239, 19.53], [4.361, 1.866, 17.745], [1.18, 5.251, 20.0], [8.239, 10.428, 13.928], [3.304, 10.631, 17.657], [1.91, 2.267, 12.408], [7.409, 6.998, 13.522], [2.893, 6.896, 17.594], [0.858, 1.91, 19.355], [9.09, 4.675, 19.44], [6.896, 3.317, 16.013], [9.354, 4.885, 17.379], [10.496, 0.783, 15.428], [8.64, 8.752, 15.754], [7.066, 6.968, 15.605], [9.929, 8.281, 17.538], [7.894, 10.495, 17.668], [9.712, 1.499, 17.44], [0.277, 6.27, 17.154], [10.846, 2.844, 14.555], [5.501, 3.666, 17.54]]}, "notes_on_the_results": {"known_limit": "Where our DFT code holds a lanthanide's 4f shell in the core, it uses pslibrary's PAW files with an added f projector. That projector was set by agreement with VASP, so a repeat in VASP isn't wholly independent. "}, "run_times": ["melt and quench of 2 cells with the learned potential PET-MAD, 64 runs (177 atoms): 2,281 to 5,021 s each on 4 vCPUs (AMD EPYC, Intel Xeon).", "r²SCAN relaxation in our DFT code, 128 runs (177 atoms): 111 to 1,542 s each on 16 vCPUs (AMD EPYC, Intel Xeon).", "HSE06 single point in our DFT code, 4 runs (177 atoms): 526 to 774 s each on 16 vCPUs (AMD EPYC)."]}